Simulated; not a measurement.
{"formula": "UAsP", "space_group": "P4/nmm", "property": "electric field gradients and quadrupole couplings", "method": {"name": "r²SCAN", "program": "dft", "known_error": "In our tests on 74 crystals, none a known magnet or with a U, 83 quadrupole couplings lay typically 10% from the measured ones, but small ones can be far off, and in four salts with nearly degenerate d orbitals Fe's Mössbauer splittings were mostly 1.6 to 3 times too large."}, "notes": ["The gradients are for atoms at rest. Vzz is the tensor's principal value of largest size. A coupling is the size of eQVzz/h, for the isotope's tabulated quadrupole moment Q (Stone, IAEA, INDC(NDS)-0833, 2021).", "Spin–orbit coupling is left out, which can move the gradients at and beside U. In our tests it moved some heavy elements' by next to nothing, and Bi's in Bi₂Se₃ by over half.", "The gradients are those of the magnetic state, whose order, uneven filling of the orbitals or slight distortion can give a site a gradient or an asymmetry that the structure's symmetry forbids. Where it makes a site's atoms differ, the largest is given. An NQR line leaves out the hyperfine field of that order, which would split it.", "The remaining notes are on the crystal's structure and ground state.", "A partly filled 5f shell has several states in r²SCAN, and a calculation can end in one that is up to 0.1 eV per atom above the lowest, with another gap and another ranking of the magnetic orders. In our tests, r²SCAN's volumes for metals with moments on uranium ran from 4% too small to 7% too large.", "DFT can miss strong correlation in the 5f bands of uranium, so the real states at the Fermi level may be quite different.", "r²SCAN can give a metal moments that are too large, or that the real one lacks, and can choose the wrong order."], "caution": "Some of these results are doubtful; see the notes after them.", "values": {"sites": {"U": {"Vzz_1e21_V_per_m2": null}, "As": {"Vzz_1e21_V_per_m2": -24.6, "asymmetry": 0.01, "Vzz_axis": "along c", "isotope": "75As", "quadrupole_coupling_size_MHz": 185, "highest_NQR_line_MHz": 92.5}, "P": {"Vzz_1e21_V_per_m2": 1.92, "asymmetry": 0.83}}}, "structure": {"origin_choice": 2, "cell": {"a": 3.899, "c": 8.147}, "sites": [["U", "2c", 0.25, 0.25, 0.293], ["As", "2a", 0.75, 0.25, 0], ["P", "2c", 0.25, 0.25, 0.6381]], "relaxed_in": "r²SCAN", "starting_structure": "a calculated one from the Materials Project"}, "ground_state": {"method": "r²SCAN", "program": "dft", "energy_above_hull_meV_per_atom": 0, "magnetic_order": "antiferromagnetic"}, "notes_on_the_results": {"notes": ["In 10²¹ V/m², Vzz comes out as +9.67 (asymmetry 0.06) at U. That isn't given as a value, since the f shell may be partly filled, and this calculation can't be relied on for which of its orbitals are filled.", "By Löwdin's projections, As's p orbital along the axis of Vzz holds 1.29 electrons, and the two across it 1.00 each on average. These counts move charge from anions to cations, so they compare only between sites with like neighbours, and to about 0.03 electron. In our tests such counts followed large changes of a gradient, but not always those of about 10%.", "At P, a coarser mesh of k-points may change the gradient by up to a quarter, or by 0.04 × 10²¹ V/m² where it is small.", "Where the asymmetry is near 1, Vzz's sign and axis say little.", "The remaining notes are on the crystal's structure and ground state.", "The ground state's moments on uranium are the spins alone, without the orbital moments that spin–orbit coupling brings. The real moments on uranium, and their order, may be quite different, and in many such metals they vanish.", "In its magnetic order, a distortion strains the crystal by up to 1.2% and shifts atoms by up to 0.06 Å, which is averaged out in the structure that is given.", "Spin–orbit coupling takes the ground state's density of states at the Fermi level from 0.38 to 0.47 per eV per atom."]}, "run_times": {"this_property": ["r²SCAN single point with electric field gradients, 2 runs (12 atoms, spin-polarised): 54 s (336 k-points) and 2.0 min (704 k-points) on 16 vCPUs (AMD EPYC).", "r²SCAN single point (12 atoms, 336 k-points, spin-polarised): 58 s on 16 vCPUs (AMD EPYC).", "Together these used 62 vCPU-minutes."]}}